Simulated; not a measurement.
{"formula": "C12H12Cl2N2O3", "space_group": "P-1", "property": "electric field gradients and quadrupole couplings", "method": {"name": "r²SCAN+rVV10", "program": "dft", "known_error": "In our tests on 74 crystals, 83 quadrupole couplings of various elements lay typically 10% from the measured ones, and within 25% four times in five, though small ones can be far off."}, "notes": ["The gradients are for atoms at rest. Vzz is the tensor's principal value of largest size. A coupling is the size of eQVzz/h, for the isotope's tabulated quadrupole moment Q (Stone, IAEA, INDC(NDS)-0833, 2021). A site's number counts its element's sites in the structure's order.", "Our tests had no ²H, and no ¹⁴N in a molecule. Where water or a CH₃, NH₃ or NH₄ group turns, a measured coupling is an average, and can be far smaller.", "The remaining notes are on the crystal's structure and ground state.", "In a crystal of molecules, the gap in r²SCAN+rVV10 was typically 35 to 45% narrower than by G₀W₀ in our tests."], "caution": "Some of these results are doubtful; see the notes after them.", "structure": {"cell": {"a": 4.334, "b": 8.853, "c": 16.703, "alpha": 96.6, "beta": 92.01, "gamma": 99.61}, "sites": [["C", "2i", 0.0019, -0.0004, 0.1567], ["C", "2i", 0.0958, 0.2112, 0.5436], ["C", "2i", 0.1084, -0.0065, 0.2355], ["C", "2i", 0.1316, 0.5968, 0.1112], ["C", "2i", 0.1489, 0.1133, 0.1129], ["C", "2i", 0.1634, 0.5234, 0.2523], ["C", "2i", 0.2904, 0.5269, 0.3355], ["C", "2i", 0.3086, 0.6215, 0.1936], ["C", "2i", 0.3449, 0.353, 0.5587], ["C", "2i", 0.3607, 0.1018, 0.2699], ["C", "2i", 0.401, 0.2207, 0.1474], ["C", "2i", 0.4899, 0.7839, 0.7735], ["H", "2i", -0.0055, 0.2031, 0.4822], ["H", "2i", -0.0056, 0.9059, 0.27], ["H", "2i", 0.0891, 0.7844, 0.414], ["H", "2i", 0.0935, 0.3643, 0.8832], ["H", "2i", 0.0643, 0.1195, 0.0517], ["H", "2i", 0.0894, 0.4761, 0.0856], ["H", "2i", 0.1982, 0.084, 0.8691], ["H", "2i", 0.1507, 0.6831, 0.6796], ["H", "2i", 0.1943, 0.1072, 0.5494], ["H", "2i", 0.2527, 0.4583, 0.5519], ["H", "2i", 0.4812, 0.6904, 0.8857], ["H", "2i", 0.4628, 0.6528, 0.4814], ["O", "2i", 0.1771, 0.4337, 0.3804], ["O", "2i", 0.4484, 0.2866, 0.7924], ["O", "2i", 0.4676, 0.3617, 0.6416], ["N", "2i", 0.0862, 0.5758, 0.7781], ["N", "2i", 0.2346, 0.6777, 0.7374], ["Cl", "2i", 0.3444, 0.7045, 0.0408], ["Cl", "2i", 0.4965, 0.0938, 0.3681]], "relaxed_in": "r²SCAN+rVV10", "starting_structure": "a measured one from the Crystallography Open Database"}, "values": {"sites": {"C1": {"Vzz_1e21_V_per_m2": 3.19, "asymmetry": 0.15}, "C2": {"Vzz_1e21_V_per_m2": 0.68, "asymmetry": 0.08}, "C3": {"Vzz_1e21_V_per_m2": 2.73, "asymmetry": 0.38}, "C4": {"Vzz_1e21_V_per_m2": 4.71, "asymmetry": 0.16}, "C5": {"Vzz_1e21_V_per_m2": 3.01, "asymmetry": 0.09}, "C6": {"Vzz_1e21_V_per_m2": 0.9, "asymmetry": 0.42}, "C7": {"Vzz_1e21_V_per_m2": 2.87, "asymmetry": 0.97}, "C8": {"Vzz_1e21_V_per_m2": 4.27, "asymmetry": 0.05}, "C9": {"Vzz_1e21_V_per_m2": 5.13, "asymmetry": 0.08}, "C10": {"Vzz_1e21_V_per_m2": 3.3, "asymmetry": 0.92}, "C11": {"Vzz_1e21_V_per_m2": 2.43, "asymmetry": 0.45}, "C12": {"Vzz_1e21_V_per_m2": -2.43, "asymmetry": 0.31}, "H1": {"Vzz_1e21_V_per_m2": 2.82, "asymmetry": 0.02, "isotope": "2H", "quadrupole_coupling_size_MHz": 0.195, "highest_NQR_line_MHz": 0.147}, "H2": {"Vzz_1e21_V_per_m2": 2.84, "asymmetry": 0.05, "isotope": "2H", "quadrupole_coupling_size_MHz": 0.196, "highest_NQR_line_MHz": 0.15}, "H3": {"Vzz_1e21_V_per_m2": 2.8, "asymmetry": 0.03, "isotope": "2H", "quadrupole_coupling_size_MHz": 0.193, "highest_NQR_line_MHz": 0.146}, "H4": {"Vzz_1e21_V_per_m2": 2.64, "asymmetry": 0.07, "isotope": "2H", "quadrupole_coupling_size_MHz": 0.182, "highest_NQR_line_MHz": 0.14}, "H5": {"Vzz_1e21_V_per_m2": 2.86, "asymmetry": 0.06, "isotope": "2H", "quadrupole_coupling_size_MHz": 0.197, "highest_NQR_line_MHz": 0.151}, "H6": {"Vzz_1e21_V_per_m2": 2.75, "asymmetry": 0.06, "isotope": "2H", "quadrupole_coupling_size_MHz": 0.19, "highest_NQR_line_MHz": 0.145}, "H7": {"Vzz_1e21_V_per_m2": 2.81, "asymmetry": 0.04, "isotope": "2H", "quadrupole_coupling_size_MHz": 0.194, "highest_NQR_line_MHz": 0.148}, "H8": {"Vzz_1e21_V_per_m2": 2.86, "asymmetry": 0.16, "isotope": "2H", "quadrupole_coupling_size_MHz": 0.198, "highest_NQR_line_MHz": 0.156}, "H9": {"Vzz_1e21_V_per_m2": 2.83, "asymmetry": 0.03, "isotope": "2H", "quadrupole_coupling_size_MHz": 0.196, "highest_NQR_line_MHz": 0.148}, "H10": {"Vzz_1e21_V_per_m2": 2.7, "asymmetry": 0.07, "isotope": "2H", "quadrupole_coupling_size_MHz": 0.187, "highest_NQR_line_MHz": 0.143}, "H11": {"Vzz_1e21_V_per_m2": 2.87, "asymmetry": 0.05, "isotope": "2H", "quadrupole_coupling_size_MHz": 0.198, "highest_NQR_line_MHz": 0.151}, "H12": {"Vzz_1e21_V_per_m2": 2.72, "asymmetry": 0.07, "isotope": "2H", "quadrupole_coupling_size_MHz": 0.188, "highest_NQR_line_MHz": 0.144}, "O1": {"Vzz_1e21_V_per_m2": -14.2, "asymmetry": 0.2, "isotope": "17O", "quadrupole_coupling_size_MHz": 8.79, "highest_NQR_line_MHz": 2.62}, "O2": {"Vzz_1e21_V_per_m2": -18.3, "asymmetry": 0.26, "isotope": "17O", "quadrupole_coupling_size_MHz": 11.3, "highest_NQR_line_MHz": 3.36}, "O3": {"Vzz_1e21_V_per_m2": 15.2, "asymmetry": 0.25, "isotope": "17O", "quadrupole_coupling_size_MHz": 9.39, "highest_NQR_line_MHz": 2.78}, "N1": {"Vzz_1e21_V_per_m2": -12.6, "asymmetry": 0.11, "isotope": "14N", "quadrupole_coupling_size_MHz": 6.22, "highest_NQR_line_MHz": 4.83}, "N2": {"Vzz_1e21_V_per_m2": -5.94, "asymmetry": 0.95, "isotope": "14N", "quadrupole_coupling_size_MHz": 2.94, "highest_NQR_line_MHz": 2.9}, "Cl1": {"Vzz_1e21_V_per_m2": 35.3, "asymmetry": 0.03, "Vzz_axis": "towards a neighbouring C", "isotope": "35Cl", "quadrupole_coupling_size_MHz": 69.8, "highest_NQR_line_MHz": 34.9}, "Cl2": {"Vzz_1e21_V_per_m2": 34.8, "asymmetry": 0.08, "Vzz_axis": "towards a neighbouring C", "isotope": "35Cl", "quadrupole_coupling_size_MHz": 68.8, "highest_NQR_line_MHz": 34.4}}}, "ground_state": {"method": "r²SCAN+rVV10", "program": "dft", "energy_above_hull_meV_per_atom": 325, "magnetic_order": "none"}, "notes_on_the_results": {"notes": ["By Löwdin's projections, Cl1's p orbital along the axis of Vzz holds 1.29 electrons, and the two across it 1.96 each on average; Cl2's p orbital along the axis of Vzz holds 1.28 electrons, and the two across it 1.93 each on average. These counts move charge from anions to cations, so they compare only between sites with like neighbours, and to about 0.03 electron. In our tests such counts followed large changes of a gradient, but not always those of about 10%.", "Where the asymmetry is near 1, Vzz's sign and axis say little.", "The remaining notes are on the crystal's structure and ground state.", "Its volume ends 8% smaller than in the measured structure from which it began. The calculation leaves out thermal and zero-point expansion."]}, "run_times": {"this_property": ["r²SCAN+rVV10 single point with electric field gradients (62 atoms, 72 k-points): 46 s on 16 vCPUs (Intel Xeon).", "r²SCAN+rVV10 single point (62 atoms, 72 k-points): 27 s on 16 vCPUs (AMD EPYC).", "Together these used 19 vCPU-minutes."]}}